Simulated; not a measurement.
{"formula": "TlI", "space_group": "Pm-3m", "property": "Seebeck coefficient against doping and temperature", "of": {"carriers": "holes"}, "method": {"name": "Boltzmann equation at a constant relaxation time, on r²SCAN's bands with spin–orbit coupling and without rVV10", "program": "The DFT code and BoltzTraP2 26.3.1", "known_error": "In our only tests with gaps over 1 eV in r²SCAN, on three oxides and TiCoSb, whose gaps reach 2.2 eV, it fell short of all 14 measured coefficients, typically by a third."}, "notes": ["BoltzTraP2 interpolated the bands from 249 k-points that symmetry leaves distinct, and misses further points near the edges by about 1 meV.", "Each mass is that of one parabolic band with as many holes and the same conductivity or Seebeck coefficient. Those are of the holes alone, and count the undoped crystal's own among them.", "While one sign of carrier conducts, the coefficient depends on how the relaxation time changes with energy, and not on its length. The second set of values has scattering in proportion to the density of states, which in doped crystals missed measurements by more, nearly always falling short, and sometimes had the wrong sign.", "Doping only moves the Fermi level in the static crystal's bands, which is crude at 10²¹ per cm³. Phonon drag and polarons are left out, and whether the crystal can be so doped or so heated isn't calculated.", "The remaining notes are on the crystal's structure and ground state.", "A real form can lie above another if it is made at high pressure or temperature. DFT can also misrank two forms, as r²SCAN puts rutile above anatase, and hcp Co above bcc.", "Without spin–orbit coupling, the gap in r²SCAN+rVV10 of a halide of Tl or Pb is typically about 10% too narrow.", "With spin–orbit coupling a gap in r²SCAN+rVV10 is usually too narrow, so it needn't be nearer the real one than the gap without."], "caution": "Some of these results are doubtful; see the notes after them.", "values": {"net_doping_per_cm3": [1e+18, 1e+19, 1e+20, 1e+21], "seebeck_coefficient_microvolt_per_K": {"300 K": [654, 460, 292, 148], "600 K": [782, 584, 388, 197], "900 K": [691, 618, 421, 223]}, "seebeck_coefficient_with_scattering_by_density_of_states_microvolt_per_K": {"300 K": [452, 258, 93, 74], "600 K": [645, 449, 262, 143], "900 K": [-395, 493, 352, 187]}, "conductivity_over_relaxation_time_1e18_per_ohm_m_s": {"300 K": [0.047, 0.46, 4.3, 38], "600 K": [0.036, 0.36, 3.6, 34], "900 K": [0.037, 0.33, 3.3, 31]}, "undoped_seebeck_coefficient_microvolt_per_K": {"600 K": -306, "900 K": -193}, "undoped_seebeck_coefficient_with_scattering_by_density_of_states_microvolt_per_K": {"600 K": -840, "900 K": -551}, "undoped_conductivity_over_relaxation_time_1e18_per_ohm_m_s": {"600 K": 0.0004, "900 K": 0.022}, "undoped_carriers_of_each_sign_per_cm3": {"600 K": 3100000000000000.0, "900 K": 1.8e+17}, "fermi_level_below_the_valence_band_top_eV": {"300 K": [-0.1, -0.04, 0.02, 0.1], "600 K": [-0.3, -0.18, -0.06, 0.07], "900 K": [-0.52, -0.35, -0.17, 0.03]}, "conductivity_mass_in_electron_masses": {"300 K": [0.6, 0.61, 0.65, 0.75], "600 K": [0.77, 0.77, 0.78, 0.82], "900 K": [0.86, 0.86, 0.87, 0.9]}, "seebeck_mass_in_electron_masses": {"300 K": [3.5, 3.6, 4.5, 6.0], "600 K": [4.7, 4.7, 4.7, 4.7], "900 K": [4.1, 4.1, 4.1, 3.9]}, "highest_power_factor_over_relaxation_time_1e10_W_per_m_K2_s": {"300 K": 82, "600 K": 130, "900 K": 160}, "doping_at_that_power_factor_per_cm3": {"300 K": 1e+21, "600 K": 1e+21, "900 K": 1e+21}, "seebeck_coefficient_at_that_power_factor_microvolt_per_K": {"300 K": 148, "600 K": 197, "900 K": 223}, "gap_of_these_bands_eV": 1.03}, "structure": {"cell": {"a": 4.186}, "sites": [["Tl", "1a", 0, 0, 0], ["I", "1b", 0.5, 0.5, 0.5]], "relaxed_in": "r²SCAN+rVV10", "starting_structure": "a calculated one from the Materials Project"}, "ground_state": {"method": "r²SCAN+rVV10", "program": "dft", "energy_above_hull_meV_per_atom": 9, "magnetic_order": "none"}, "notes_on_the_results": {"notes": ["The undoped crystal's own electrons and holes change the coefficient by 10 μV/K or more up to 10¹⁸ per cm³ at 900 K, and the second set's often at heavier doping and lower temperature too. Those values hang on the gap, and on giving electrons and holes the same relaxation time. r²SCAN usually makes a gap too narrow. HSE06 gives these bands a gap of 1.26 eV.", "The bands have a gap of 1.03 eV, against a gap of 1.93 eV without spin–orbit coupling.", "Within 0.3 eV of their top, the valence bands have maxima at X (3 valleys), at a point near k = (0.17, 0.17, 0.17) (8 valleys, 0.06 eV lower) and at X (3 valleys, 0.23 eV lower). Here k is in the reciprocal axes of the conventional cell. Valleys with a barrier of under 15 meV between them count as one.", "The undoped values hang on the gap, and the coefficient above all on the assumption that electrons and holes have the same relaxation time. At 600 K they hold only for a perfect crystal, since a real one's defects can outnumber so few carriers. At 600 K the coefficient can be tens of μV/K off, since the sums count no state over 18 kT from the Fermi level. At 300 K the gap is too wide for the sums to give them.", "The highest power factor is sought among the dopings of 10¹⁷ to 10²¹ per cm³ that give the coefficient the carriers' own sign, and leave the Fermi level within 0.5 eV of the gap. At 300, 600 and 900 K it is still rising at one of those limits.", "The remaining notes are on the crystal's structure and ground state.", "The crystal lies 9 meV per atom above another structure of this formula, a measured one (COD 9008981) in space group Cmcm."]}, "run_times": {"this_property": ["r²SCAN single point, 2 runs (2 atoms): 2 s (128 k-points) and 3 s (500 k-points) on 4 vCPUs.", "r²SCAN single point with band energies, 3 runs (2 atoms, 128 k-points): from 3 s (bands at 50 k-points) to 4 s (bands at 7 k-points) on 4 vCPUs, summing to 11 s.", "r²SCAN+SOC single point with band energies, 3 runs (2 atoms, 128 k-points): from 5 s (bands at 28 k-points) to 11 s (bands at 115 k-points) on 4 vCPUs (AMD EPYC), summing to 26 s.", "BoltzTraP2, band interpolation and Boltzmann transport (2 atoms, 6 bands, 249 irreducible k-points): 5 s on 4 vCPUs (AMD EPYC).", "BoltzTraP2, band interpolation and search for valleys (2 atoms, 6 bands, 249 irreducible k-points): 3 s on 4 vCPUs (Intel Xeon).", "Together these used 3.3 vCPU-minutes."]}}